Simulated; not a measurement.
{"formula": "Cs3HF2", "space_group": "P-3m1", "property": "relaxed structure and formation energy", "method": {"name": "r²SCAN+rVV10", "program": "dft"}, "notes": ["A learned potential took the relaxation's first steps, and DFT finished it. No distortion of lower symmetry was looked for, except any that an order of spins or orbitals brings, so the crystal may be unstable against one.", "The hull is built from a list of measured and predicted phases of these elements, in the same method. Most of those were relaxed by a learned potential and then loosely by DFT, which in a few left the potential's cell as it was.", "A label such as Cs1 counts that element's sites, in the structure's order.", "The formation energy is relative to bcc Cs, H₂ molecules and F₂ molecules.", "Our list of phases has no other structure of this formula, so none was compared.", "The gap in r²SCAN+rVV10 is typically 20 to 30% too narrow, by our tests."], "values": {"formation_energy_eV_per_atom": -2.041, "energy_above_hull_meV_per_atom": 5, "cohesive_energy_eV_per_atom": 3.11, "band_gap_eV": 3.58, "gap_is_direct": false, "least_direct_gap_eV": 3.77, "density_g_per_cm3": 4.38, "volume_Å3_per_atom": 27.65, "magnetic_order": "none", "dimensions_of_bonding": 3, "is_polar": false, "nearest_neighbours_Å": {"Cs–F": 2.99, "Cs–H": 3.1}, "neighbours": {"Cs1": "6 F at 2.99 Å [CsF₆ octahedron]", "Cs2": "3 F at 2.99 Å and 3 H at 3.10 Å [CsF₃H₃ octahedron]", "H": "6 Cs at 3.10 Å", "F": "6 Cs at 2.99 Å"}, "lowest_mixture_of_other_formulas": [{"formula": "CsF", "space_group": "Fm-3m", "share_of_atoms": 0.667, "formation_energy_eV_per_atom": -2.919, "structure_is_from": "the Materials Project"}, {"formula": "CsH", "space_group": "Pm-3m", "share_of_atoms": 0.333, "formation_energy_eV_per_atom": -0.3, "structure_is_from": "the Materials Project"}], "energy_above_that_mixture_meV_per_atom": 5}, "structure": {"cell": {"a": 4.266, "c": 10.524}, "sites": [["Cs", "1a", 0, 0, 0], ["Cs", "2d", "1/3", "2/3", 0.3207], ["H", "1b", 0, 0, 0.5], ["F", "2d", "1/3", "2/3", 0.8397]], "relaxed_in": "r²SCAN+rVV10", "before_relaxation": {"source": "a calculated one from the Open Quantum Materials Database", "space_group": "P-3m1", "cell": {"a": 4.246, "c": 10.427}, "sites": [["Cs", "1a", 0, 0, 0], ["Cs", "2d", "1/3", "2/3", 0.3237], ["H", "1b", 0, 0, 0.5], ["F", "2d", "1/3", "2/3", 0.8385]]}}, "notes_on_the_results": {"notes": ["The CsH in the mixture lies 7 meV per atom below a measured form, which is in space group Fm-3m (COD 9008622).", "The relaxed crystal is itself among the listed phases, one from OQMD.", "No moments survive from a start with parallel spins.", "The band gap is indirect, from H to A. The least direct gap lies at M."], "on_the_method": {"known_error": "On compounds with a large volume per atom in our tests, it missed measured formation enthalpies by 0.06 eV per atom and volumes by 1.7% on average. Its competing phases and elements may have used any of our builds. Put on one zero, their energies agreed within 0.13 meV per atom in nine of ten, but about one magnetic run in fifty ended in another state."}}, "run_times": {"relaxation_and_ground_state": ["The learned potential PET-MAD, first guess at the structure, which DFT may not use (6 atoms): 9 s on 4 vCPUs (Intel Xeon).", "r²SCAN+rVV10 single point, 2 runs (6 atoms): 9 s (243 k-points) and 10 s (81 k-points, spin-polarised) on 4 vCPUs (Intel Xeon).", "r²SCAN+rVV10 relaxation (6 atoms, 81 k-points, 5 steps): 20 s on 4 vCPUs (Intel Xeon).", "r²SCAN+rVV10 single point with band energies, 2 runs (6 atoms, 81 k-points): 8 s (bands at 27 k-points) and 10 s (bands at 59 k-points) on 4 vCPUs (Intel Xeon).", "Together these used 4.4 vCPU-minutes."]}}